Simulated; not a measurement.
{"material": "amorphous SiO₂/largely crystalline HfO₂ with an oxide layer of 75% V and 25% Ca", "family": "dipole layers between amorphous silica and largely crystalline hafnia", "design": {"dopant": "Ca", "codopant": "V", "share": 75}, "added_cations_1e14_per_cm2": {"Ca": 1.81, "V": 5.44}, "method": "Learned potentials made this structure. NEP89 quenched the two films, and PET-MAD relaxed them, and then, with every mass set to 25 u, melted the middle of the stack at 5000 K, held it at 3200 K for 4.5 ps, cooled it to 1400 K in 9 ps and then to 100 K, and relaxed it. r²SCAN at 500 eV (PAW, Γ point, dipole correction) then relaxed it for up to 12 steps, towards 0.12 eV/Å. Atoms tagged 0 stayed where the potentials put them, and those tagged 2 moved as one body. The undoped stacks' and crystalline oxides' values were calculated beforehand in the DFT code, with the same PAW files. A threshold shift is the vacuum step of a blank, which is the same stack with a layer of HfO₂, less this stack's.", "check_against_measurements": "This method missed its check: for six elements, differences between mean shifts were 0.32 V off, where 0.25 was allowed and predicting no change gives 0.44. That supports a large change's direction, and not its size. The other quantities are unchecked. No measured shift was compared for Ca. No measured shift was compared for V.", "limits": "There is no silicon channel, gate metal or fixed charge, and the layer was put at the interface by hand. The potentials have no explicit long-range electrostatics. PET-MAD's energies favour large dipoles more than r²SCAN's do, so it probably exaggerates differences between layers. The slab's free faces can set its gap. The melt's height is fixed by an assumed volume for each oxide, which the added thickness mostly repeats.", "note": "This is one small glass. Its step scatters from glass to glass by 0.6 to 1.2 V, depending on the layer, so only the mean of many is a prediction. A state's shares are as the DFT code divides it among the atoms, and another division would give other shares.", "zero_of_the_shifts": "The blank only adds HfO₂ to HfO₂, which should shift nothing, yet its vacuum step lies 0.26 ± 0.05 V from that of the stack with no layer, for an unknown cause. So the zero of these shifts is unsure by about that much, and those from the blank were mostly more negative than the measured ones.", "threshold_shift_of_all_cells_V": {"mean": -0.392, "standard_error": 0.072, "cells": 125, "mean_from_the_stack_with_no_layer": -0.116}, "r2SCAN": {"vacuum_step_hafnia_less_silica_eV": -1.991, "slab_gap_eV": 2.842, "highest_filled_state_shares": {"O": 0.94, "Si": 0.03, "Hf": 0.0, "V": 0.02, "Ca": 0.0}, "lowest_empty_state_shares": {"O": 0.24, "Si": 0.0, "Hf": 0.03, "V": 0.73, "Ca": 0.0}, "threshold_shift_V": 0.993, "largest_force_left_eV_per_angstrom": 0.112, "dopants": {"Ca": {"effective_coordination_number": 4.58, "oxygen_bond_angstrom": 2.35, "share_of_its_oxygens_on_Si": 0.0, "share_of_its_oxygens_on_Hf": 0.78}, "V": {"effective_coordination_number": 3.8, "oxygen_bond_angstrom": 1.714, "share_of_its_oxygens_on_Si": 0.09, "share_of_its_oxygens_on_Hf": 0.55}}, "Si_O_Si_bridges": 47, "oxygens_on_one_Si": 2, "O_O_bonds": 0}, "structure_from_the_learned_potentials": {"cell_angstrom": [10.5, 10.5, 30.0], "elements": "O O Si Si Si Si O Si O O O Si O O O O O O O O Si Si Si Si O O O O O O O Si O O O O O O Si O Si O O O Si Si Si Si O O Si Si Si O O O Si O O O O O O Si Si Si O O O O O O Hf O O O Hf O Hf O O Hf Hf O Hf O O O O Hf O Hf Hf O O O O O O O O O O O O O O O O Hf O O Hf Hf O Hf O O O O Hf Hf Hf O Hf Hf Hf Hf O O O O O O Hf O O O O Hf Hf O O Hf V O O V O V V O O O O O V O O Ca O O O O O O Ca O V", "tags": "0100001111100111010100100100001000100110110110111110111110110001001100001121112222212221222111221122212121111112122221121212122112112221121121211111111111111111111111111", "positions_angstrom": [[1.488, 1.186, 7.093], [3.618, 1.531, 9.927], [5.208, 3.607, 6.437], [2.001, 6.512, 8.658], [0.108, 1.765, 7.788], [2.524, 10.424, 6.867], [0.253, 3.889, 11.174], [8.079, 1.119, 11.974], [3.47, 3.43, 11.78], [3.842, 0.801, 12.409], [6.945, 2.254, 12.22], [10.142, 4.735, 8.088], [2.964, 9.984, 8.386], [9.755, 8.948, 10.57], [4.717, 9.713, 10.438], [7.869, 10.414, 13.026], [0.076, 7.246, 5.294], [9.456, 8.209, 13.121], [6.92, 10.474, 6.306], [5.502, 9.413, 12.959], [5.449, 0.636, 6.64], [6.545, 5.991, 6.579], [4.244, 4.842, 11.676], [3.738, 6.014, 6.302], [5.057, 3.62, 8.054], [6.583, 3.791, 10.097], [7.717, 6.801, 5.823], [5.443, 2.107, 5.96], [2.614, 6.814, 5.47], [1.752, 9.341, 5.935], [2.402, 7.166, 10.056], [5.653, 4.68, 9.117], [9.348, 0.839, 7.278], [1.266, 7.563, 7.662], [7.308, 8.584, 11.167], [9.539, 5.99, 7.267], [3.376, 6.123, 7.887], [3.17, 8.687, 12.188], [9.464, 4.835, 10.868], [9.103, 8.836, 6.408], [4.3, 9.8, 12.013], [0.15, 1.796, 9.422], [10.342, 3.314, 7.307], [9.563, 1.732, 11.966], [6.865, 3.78, 11.697], [9.23, 7.217, 6.223], [3.148, 1.893, 11.436], [7.056, 9.012, 12.753], [4.532, 5.271, 10.131], [9.117, 4.487, 9.316], [0.232, 2.266, 10.994], [4.172, 0.146, 9.265], [2.544, 7.31, 11.662], [8.29, 4.474, 11.902], [9.64, 6.418, 10.962], [1.061, 7.425, 12.204], [10.08, 7.783, 11.696], [7.96, 9.428, 8.503], [1.576, 1.657, 11.604], [7.932, 0.504, 10.474], [6.523, 4.466, 6.011], [3.907, 4.44, 5.874], [3.986, 0.092, 6.12], [8.237, 9.453, 10.114], [1.427, 7.761, 6.045], [8.323, 10.082, 7.076], [5.672, 4.614, 12.424], [3.377, 6.058, 12.3], [5.176, 6.732, 6.112], [1.083, 5.178, 8.698], [6.45, 5.825, 8.23], [5.37, 0.556, 8.259], [7.406, 1.732, 20.589], [4.037, 0.355, 19.122], [7.55, 4.263, 22.884], [9.022, 2.669, 17.617], [5.655, 9.533, 19.253], [9.287, 5.706, 20.984], [7.551, 8.044, 24.263], [0.555, 6.798, 22.682], [4.05, 4.269, 22.894], [5.801, 5.38, 23.167], [4.048, 8.047, 24.269], [9.429, 8.373, 20.723], [5.801, 0.136, 23.176], [0.55, 4.268, 22.893], [9.3, 1.498, 24.656], [5.526, 2.859, 20.493], [2.299, 1.503, 24.663], [4.05, 2.799, 24.287], [5.8, 1.5, 24.653], [0.542, 7.085, 20.53], [7.817, 7.263, 20.627], [2.295, 0.277, 21.04], [2.3, 9.195, 24.7], [2.3, 3.948, 24.706], [2.436, 2.815, 20.835], [8.379, 10.403, 16.512], [9.297, 3.944, 24.705], [0.553, 9.522, 22.883], [4.043, 1.55, 22.7], [9.846, 7.821, 15.977], [2.299, 6.753, 24.647], [3.916, 5.172, 19.299], [7.549, 1.546, 22.698], [0.827, 8.198, 18.562], [0.743, 5.685, 18.974], [5.948, 5.652, 20.924], [8.88, 6.588, 18.694], [5.926, 4.454, 19.26], [7.34, 8.36, 18.765], [4.038, 6.798, 22.683], [2.312, 9.598, 19.192], [0.552, 8.045, 24.268], [5.802, 9.191, 24.695], [2.3, 0.141, 23.181], [7.55, 9.518, 22.877], [2.301, 8.121, 20.694], [5.812, 9.925, 17.075], [4.048, 9.522, 22.884], [0.634, 6.74, 17.086], [0.55, 2.798, 24.288], [4.018, 1.594, 20.658], [9.301, 6.748, 24.635], [0.606, 1.561, 20.587], [9.3, 5.379, 23.167], [2.3, 5.385, 23.172], [4.095, 6.937, 20.477], [5.823, 0.338, 21.032], [5.803, 3.945, 24.706], [7.158, 7.851, 13.856], [2.385, 0.014, 17.126], [5.798, 6.751, 24.634], [0.552, 1.55, 22.701], [7.55, 2.796, 24.284], [2.199, 5.628, 21.085], [9.216, 0.855, 20.981], [9.299, 9.189, 24.693], [7.184, 0.681, 18.828], [9.295, 4.501, 18.852], [9.302, 0.135, 23.176], [5.812, 8.148, 20.759], [7.548, 6.792, 22.68], [2.124, 4.271, 19.519], [9.893, 3.134, 16.235], [7.44, 4.862, 17.871], [7.828, 3.554, 19.95], [7.302, 6.712, 17.7], [8.985, 3.078, 14.947], [5.12, 2.99, 16.183], [8.798, 7.376, 14.579], [5.135, 4.51, 15.566], [4.018, 8.319, 18.892], [0.65, 0.324, 19.076], [10.261, 4.797, 16.86], [6.494, 1.922, 15.877], [2.295, 1.64, 16.777], [7.273, 7.047, 16.107], [2.39, 2.706, 18.107], [4.518, 6.676, 16.109], [0.821, 2.008, 15.97], [3.634, 2.138, 15.728], [5.141, 3.114, 17.856], [2.372, 6.639, 16.4], [0.186, 3.312, 19.759], [9.098, 5.86, 14.322], [9.405, 9.527, 18.464], [5.672, 6.451, 18.171], [7.005, 0.604, 16.992]]}, "structure_after_r2SCAN": {"cell_angstrom": [10.5, 10.5, 30.0], "elements": "O O Si Si Si Si O Si O O O Si O O O O O O O O Si Si Si Si O O O O O O O Si O O O O O O Si O Si O O O Si Si Si Si O O Si Si Si O O O Si O O O O O O Si Si Si O O O O O O Hf O O O Hf O Hf O O Hf Hf O Hf O O O O Hf O Hf Hf O O O O O O O O O O O O O O O O Hf O O Hf Hf O Hf O O O O Hf Hf Hf O Hf Hf Hf Hf O O O O O O Hf O O O O Hf Hf O O Hf V O O V O V V O O O O O V O O Ca O O O O O O Ca O V", "tags": "0100001111100111010100100100001000100110110110111110111110110001001100001121112222212221222111221122212121111112122221121212122112112221121121211111111111111111111111111", "positions_angstrom": [[1.488, 1.186, 7.093], [3.607, 1.527, 9.918], [5.208, 3.607, 6.437], [2.001, 6.512, 8.658], [0.108, 1.765, 7.788], [2.524, 10.424, 6.867], [0.255, 3.88, 11.166], [8.075, 1.106, 11.981], [3.47, 3.411, 11.768], [3.814, 0.781, 12.398], [6.926, 2.233, 12.218], [10.142, 4.735, 8.088], [2.964, 9.984, 8.386], [9.736, 8.95, 10.595], [4.724, 9.711, 10.433], [7.954, 10.371, 13.017], [0.076, 7.246, 5.294], [9.375, 8.076, 13.122], [6.92, 10.474, 6.306], [5.569, 9.526, 12.95], [5.449, 0.636, 6.64], [6.545, 5.991, 6.579], [4.233, 4.824, 11.66], [3.738, 6.014, 6.302], [5.057, 3.62, 8.054], [6.557, 3.767, 10.096], [7.717, 6.801, 5.823], [5.443, 2.107, 5.96], [2.614, 6.814, 5.47], [1.752, 9.341, 5.935], [2.386, 7.152, 10.073], [5.653, 4.68, 9.117], [9.348, 0.839, 7.278], [1.266, 7.563, 7.662], [7.298, 8.554, 11.162], [9.539, 5.99, 7.267], [3.376, 6.123, 7.887], [3.279, 8.62, 12.213], [9.468, 4.822, 10.852], [9.103, 8.836, 6.408], [4.336, 9.801, 12.011], [0.148, 1.786, 9.417], [10.342, 3.314, 7.307], [9.55, 1.731, 11.932], [6.851, 3.758, 11.69], [9.23, 7.217, 6.223], [3.134, 1.878, 11.424], [7.083, 9.003, 12.748], [4.529, 5.277, 10.129], [9.108, 4.487, 9.306], [0.228, 2.259, 10.98], [4.172, 0.146, 9.265], [2.547, 7.306, 11.674], [8.274, 4.459, 11.856], [9.706, 6.396, 10.953], [1.074, 7.532, 12.227], [10.075, 7.773, 11.698], [7.96, 9.428, 8.503], [1.565, 1.651, 11.603], [7.891, 0.488, 10.486], [6.523, 4.466, 6.011], [3.907, 4.44, 5.874], [3.986, 0.092, 6.12], [8.219, 9.446, 10.116], [1.427, 7.761, 6.045], [8.323, 10.082, 7.076], [5.663, 4.616, 12.417], [3.331, 6.01, 12.311], [5.176, 6.732, 6.112], [1.083, 5.178, 8.698], [6.45, 5.825, 8.23], [5.37, 0.556, 8.259], [7.215, 1.043, 20.294], [3.835, -0.324, 18.82], [7.358, 3.591, 22.596], [8.845, 2.03, 17.275], [5.457, 8.85, 18.946], [9.114, 5.03, 20.71], [7.359, 7.372, 23.974], [0.363, 6.125, 22.393], [3.858, 3.597, 22.605], [5.609, 4.708, 22.879], [3.856, 7.375, 23.98], [9.247, 7.682, 20.42], [5.609, -0.537, 22.887], [0.358, 3.596, 22.605], [9.108, 0.826, 24.367], [5.334, 2.171, 20.189], [2.107, 0.831, 24.375], [3.858, 2.127, 23.998], [5.608, 0.828, 24.365], [0.364, 6.389, 20.252], [7.646, 6.575, 20.328], [2.106, -0.406, 20.753], [2.108, 8.523, 24.411], [2.108, 3.275, 24.418], [2.256, 2.116, 20.491], [8.155, 9.735, 16.18], [9.105, 3.271, 24.416], [0.361, 8.85, 22.595], [3.851, 0.878, 22.412], [9.672, 7.369, 15.954], [2.107, 6.081, 24.358], [3.717, 4.497, 19.025], [7.357, 0.873, 22.41], [0.68, 7.482, 18.307], [0.534, 4.991, 18.667], [5.757, 4.972, 20.614], [8.632, 5.876, 18.432], [5.719, 3.762, 18.955], [7.137, 7.663, 18.45], [3.846, 6.126, 22.394], [2.116, 8.917, 18.923], [0.36, 7.373, 23.98], [5.61, 8.519, 24.406], [2.108, -0.531, 22.892], [7.358, 8.846, 22.588], [2.123, 7.444, 20.433], [5.6, 9.238, 16.785], [3.857, 8.85, 22.595], [0.483, 6.06, 16.808], [0.358, 2.126, 23.999], [3.836, 0.898, 20.369], [9.11, 6.076, 24.347], [0.402, 0.867, 20.29], [9.108, 4.707, 22.879], [2.108, 4.713, 22.884], [3.912, 6.265, 20.184], [5.632, -0.348, 20.736], [5.611, 3.273, 24.417], [7.078, 7.814, 13.838], [2.092, -0.592, 16.84], [5.606, 6.079, 24.345], [0.36, 0.878, 22.412], [7.358, 2.124, 23.995], [1.976, 4.934, 20.795], [9.018, 0.185, 20.708], [9.107, 8.516, 24.405], [6.981, 0.016, 18.519], [9.092, 3.796, 18.539], [9.11, -0.537, 22.888], [5.618, 7.47, 20.456], [7.357, 6.12, 22.391], [1.924, 3.589, 19.219], [9.672, 2.534, 15.875], [7.221, 4.18, 17.56], [7.635, 2.856, 19.641], [7.077, 6.03, 17.399], [8.707, 2.577, 14.624], [4.905, 2.308, 15.879], [8.662, 7.119, 14.481], [4.918, 3.82, 15.241], [3.821, 7.641, 18.607], [0.43, -0.396, 18.81], [10.047, 4.18, 16.519], [6.29, 1.249, 15.59], [2.025, 1.012, 16.413], [7.087, 6.403, 15.804], [2.106, 2.096, 17.724], [4.347, 6.003, 15.72], [0.581, 1.413, 15.542], [3.431, 1.448, 15.428], [4.896, 2.449, 17.556], [2.204, 5.965, 16.102], [-0.019, 2.622, 19.467], [8.992, 5.642, 14.065], [9.251, 8.763, 18.035], [5.444, 5.776, 17.83], [6.785, -0.074, 16.694]]}, "run_times": ["melt and quench of 2 cells with the learned potential PET-MAD, 64 runs (169 atoms): 3,159 to 12,857 s each on 4 vCPUs (AMD EPYC, Intel Xeon).", "r²SCAN relaxation, 128 runs (169 atoms): 112 to 1,063 s each on 16 vCPUs (AMD EPYC, Intel Xeon).", "HSE06 single point, 4 runs (169 atoms): 953 to 1,256 s each on 16 vCPUs (AMD EPYC, Intel Xeon)."]}